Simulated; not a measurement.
{"formula": "Rb2AuVS4", "space_group": "Fddd", "property": "electric field gradients and quadrupole couplings", "method": {"name": "r²SCAN+rVV10", "program": "dft", "known_error": "These runs use's own PAW data, which differ from the ground state's."}, "notes": ["The gradients are for atoms at rest. Vzz is the tensor's principal value of largest size. A coupling is the size of eQVzz/h, for the isotope's tabulated quadrupole moment Q (Stone, IAEA, INDC(NDS)-0833, 2021).", "Spin–orbit coupling is left out, which can move the gradients at and beside Au. In our tests it moved some heavy elements' by next to nothing, and Bi's in Bi₂Se₃ by over half."], "caution": "Some of these results are doubtful; see the notes after them.", "values": {"sites": {"Rb": {"Vzz_1e21_V_per_m2": -3.82, "asymmetry": 0.88, "isotope": "87Rb", "quadrupole_coupling_size_MHz": 12.3, "highest_NQR_line_MHz": 6.91}, "Au": {"Vzz_1e21_V_per_m2": -14.5, "asymmetry": 0.12, "Vzz_axis": "along a", "isotope": "197Au", "quadrupole_coupling_size_MHz": 192, "highest_NQR_line_MHz": 96.4}, "V": {"Vzz_1e21_V_per_m2": 0.184, "asymmetry": 0.71, "isotope": "51V", "quadrupole_coupling_size_MHz": 0.232, "highest_NQR_line_MHz": 0.047}, "S": {"Vzz_1e21_V_per_m2": 7.54, "asymmetry": 0.7, "isotope": "33S", "quadrupole_coupling_size_MHz": 12.7, "highest_NQR_line_MHz": 6.82}}}, "structure": {"origin_choice": 2, "cell": {"a": 5.641, "b": 13.249, "c": 23.095}, "sites": [["Rb", "16g", 0.125, 0.125, 0.3023], ["Au", "8a", 0.125, 0.125, 0.125], ["V", "8b", 0.125, 0.125, 0.625], ["S", "32h", 0.085, 0.2764, 0.8193]], "relaxed_in": "r²SCAN+rVV10", "starting_structure": "a calculated one from the Alexandria database"}, "ground_state": {"method": "r²SCAN+rVV10", "program": "dft", "energy_above_hull_meV_per_atom": 35, "magnetic_order": "none"}, "notes_on_the_results": {"notes": ["By Löwdin's projections in the DFT code, Au's d orbitals hold 9.63 electrons, and dxy + dx²−y² − (dxz + dyz)/2 − dz² is +0.06, with z along the axis of Vzz. These counts move charge from anions to cations, so they compare only between sites with like neighbours, and to about 0.03 electron. A positive imbalance makes Vzz more positive, but uneven p orbitals, which aren't counted, often outweigh it.", "The gradient at Au is less sure than the known error says. Those of linear gold(I) were 11 to 38% too small, and those of square-planar gold(III) up to 1.9 mm/s off, most of all where the measured one is near zero.", "Where the asymmetry is near 1, Vzz's sign and axis say little.", "The remaining notes are on the crystal's structure and ground state.", "At its size, the gap in r²SCAN+rVV10 is typically 20 to 40% too narrow, by our tests, and can be under half the real one."]}, "run_times": {"this_property": ["r²SCAN+rVV10 single point with electric field gradients (16 atoms, 120 k-points): 16 s on 4 vCPUs (Intel Xeon).", "r²SCAN+rVV10 single point (16 atoms, 120 k-points): 15 s on 16 vCPUs (AMD EPYC).", "Together these used 5.1 vCPU-minutes."]}}